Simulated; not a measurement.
{"formula": "RhPdZnGa", "space_group": "F-43m", "property": "optical response and colour of a metal", "method": {"name": "r²SCAN", "program": "dft", "known_error": "In our tests on 21 metals, its reflectance near 633 nm missed the measured one by 4 percentage points in the median, but by 19 to 28 in copper, TiN and AuAl₂, and in an earlier test by 38 in VN."}, "notes": ["The spectrum is that of independent particles, without local fields or spin–orbit coupling. The free electrons' damping isn't calculated, but taken as 0.1 eV. The transitions between bands are smeared by 0.1 eV, and their lifetimes, which would smooth peaks and dips, are left out.", "A reflectance is a flat surface's at normal incidence, and the colour is that of its mirror reflection in daylight. They and ε are means over polarisations. The film is free-standing and has that mean ε, and the sunlight is AM1.5G. The sphere is far smaller than the wavelength, and a value for a range is a mean over photon energy. The dip is the lowest clear local minimum from 390 to 750 nm, and its place is only rough.", "The lowest plasmon is taken as the first energy at which ε₁ rises through zero with an ε₂ under 2, or under 5 if that zero is sharp. The strongest peak of energy loss can lie far higher. Over 8 eV ε₁ often grazes zero, so the plasmon can be many eV wide, and another zero could have counted. Its energy hasn't been tested against measurement."], "values": {"unscreened_plasma_energy_of_free_electrons_eV": 5.93, "lowest_plasmon_eV": 14.02, "interband_onset_eV": null, "reflectance_percent": {"450 nm": 41, "550 nm": 49, "633 nm": 50, "650 nm": 49}, "permittivity_at_633_nm": {"ε1": -1.5, "ε2": 14}, "dip_in_reflectance": {"wavelength_nm": 570, "reflectance_percent": 46}, "interband_ε2": {"0.5 eV": 32, "0.75 eV": 24, "1 eV": 17, "1.25 eV": 14, "1.5 eV": 13, "2 eV": 13, "3 eV": 8.9, "5 eV": 5.2}, "plasmonic_quality_−ε1/ε2_at_633_nm": 0.11, "colour_CIELAB": {"L*": 75, "a*": -5, "b*": 8, "C*": 9}, "sunlight_absorbed_by_an_opaque_piece_percent": 41, "daylight_through_a_10_nm_film_percent": 32, "absorption_of_a_small_sphere_in_water_um2_per_um3": {"400 to 700 nm": 22, "700 to 1350 nm": 8.0}, "mean_interband_ε2_from_800_to_2500_nm": 19}, "structure": {"cell": {"a": 6.031}, "sites": [["Rh", "4a", 0, 0, 0], ["Pd", "4b", 0.5, 0.5, 0.5], ["Zn", "4c", 0.25, 0.25, 0.25], ["Ga", "4d", 0.75, 0.75, 0.75]], "relaxed_in": "r²SCAN", "starting_structure": "a calculated one from the Alexandria database"}, "ground_state": {"method": "r²SCAN", "program": "dft", "energy_above_hull_meV_per_atom": 43, "magnetic_order": "none"}, "notes_on_the_results": {"notes": ["The mean ε₁ first rises through zero at 2.14 eV, but with an ε₂ of 13 that is too damped to count as a plasmon. The lowest zero that is sharp, or has little loss, is the plasmon at 14.02 eV.", "Up to 8 eV, the mean ε₂ of the transitions between bands has local peaks of 10 at 5.6 eV and 8.4 at 7.1 eV. It is already over 1 at 0.3 eV, the lowest energy that is looked at, so no onset is given. A clear window, in which it stays under 1 just above the plasmon, is looked for only where the plasmon lies under 5 eV.", "Between 0.5 and 5 eV, a small sphere of it in water absorbs with its most prominent peak at 4.52 eV, where its cross-section for each volume is 53 μm² per μm³ and ε is 0.83 + 5.9i. The sphere's plasmon needs ε₁ near −3.5 and a small ε₂."]}, "run_times": {"this_property": ["r²SCAN single point with independent-particle optics (4 atoms, 10×10×10 k-mesh, 59 bands, k·p interpolation between the k-points): 36 s on 4 vCPUs (Intel Xeon)."]}}